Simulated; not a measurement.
{"formula": "Cs2TlNpCl6", "space_group": "Pmmn", "property": "Bader charges", "method": {"name": "r²SCAN+U (U = 1 eV on Np), with Bader's analysis of the density", "program": "our DFT code", "known_error": "In our tests on over 100 crystals, our DFT code's and VASP's mean charges of an element differed by 0.01 e in the median, and by about 0.3 e at most, in perchlorates, where our DFT code's match a calculation with all the electrons."}, "notes": ["A Bader charge is not an oxidation state: in a salt it's usually smaller, and in an alloy it also counts how the atoms share the space.", "Our own script averages the atoms' charges, and gives any maximum of the density on a bond between two like atoms of a non-metal or metalloid to those atoms.", "The values leave out spin–orbit coupling.", "The remaining notes are on the crystal's structure and ground state.", "The ground state's moments on neptunium are the spins alone, without the orbital moments that spin–orbit coupling brings. The real moments on neptunium, and their order, may be quite different, or they may vanish.", "With spin–orbit coupling a gap in r²SCAN+U is usually too narrow, so it needn't be nearer the real one than the gap without.", "r²SCAN+U can choose the wrong magnetic order, or give one to a crystal that really has none."], "caution": "The crystal's structure or ground state is in some doubt; see the notes after the results.", "values": {"mean_charges_e": {"Cs": 0.9, "Tl": 0.77, "Np": 2.09, "Cl": -0.78}, "mean_basin_volumes_Å3": {"Cs": 41.0, "Tl": 32.3, "Np": 20.8, "Cl": 36.1}}, "structure": {"origin_choice": 2, "cell": {"a": 7.882, "b": 11.533, "c": 8.688}, "sites": [["Cs", "4e", 0.25, 0.0309, 0.1978], ["Tl", "2a", 0.25, 0.25, 0.7104], ["Np", "2b", 0.25, 0.75, 0.7855], ["Cl", "4e", 0.25, 0.512, 0.796], ["Cl", "4f", 0.0117, 0.25, 0.4193], ["Cl", "4f", 0.5072, 0.25, 0.9858]], "relaxed_in": "r²SCAN+U (U = 1 eV on Np)", "starting_structure": "a calculated one from the Alexandria database"}, "ground_state": {"method": "r²SCAN+U", "program": "our DFT code", "energy_above_hull_meV_per_atom": 34, "magnetic_order": "ferromagnetic", "kind_of_order_is_decided_in_this_method": false}, "notes_on_the_results": {"notes": ["The basins leave out 11% of the cell, where the density is under 0.001 electrons per bohr³.", "The remaining notes are on the crystal's structure and ground state.", "The magnetic order is undecided, since the lowest states are too close to rank with confidence. The spins lie 7.9 Å or more apart and hardly couple, so they would be paramagnetic at all but the lowest temperatures."]}, "run_times": {"this_property": ["Our DFT code, r²SCAN+U single point with Bader charges (20 atoms, 72 k-points, spin-polarised): 89 s on 16 vCPUs (Intel Xeon)."]}}